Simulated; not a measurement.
{"fragment": "PF2", "formula": "PF2", "face": "tetragonal MoSi₂(110)", "about": "Part of a network of reactions for the thermal atomic layer deposition of MoSi2 on itself. The slab was cut from the crystal at rev-vdW-DF2's lattice (a = 3.215, c = 7.867 Å), and is 6.8 Å thick, with its lowest 50% of atoms held and Mo and Si outermost. In rev-vdW-DF2 its surface energy is 8% above that of the lowest face that was tried, (112), at chemical potentials midway between those of the film's equilibria with its two neighbouring solids. In rev-vdW-DF2's tests of this slab with Cl, CO and an adatom, a finer k-mesh than the energies' moved an energy of adsorption by up to 0.005 eV (0.2%), a wider cell (where the site was the same) by 0.007 eV (0.3%), and more held layers by 0.04 eV (2.1%), where the percentages are of those energies' mean size. The film is taken to be this form of the crystal, though it may grow in another, or be amorphous.", "method": "Plane-wave PAW DFT. rev-vdW-DF2 made the structures and vibrations, from starts that learned potentials proposed, and r²SCAN+rVV10, optB88-vdW and RPBE are single points on those structures. optB88-vdW is close kin to rev-vdW-DF2, so their agreement shows little, and RPBE has no dispersion, so it binds large fragments too weakly. A star marks what is adsorbed. Each fragment is alone in its cell on a clean face, where a film that grows is crowded and rough. Energies are electronic, with no zero-point energy unless they say so. The slab is Mo28Si56, with its lowest 42 atoms held, in a cell of 1.25 nm² by 22.5 Å, with a dipole correction. Its k-mesh is 2×2 shifted for structures and 3×3 for energies, which are extrapolated from a Gaussian smearing of 0.2 eV. Each energy had a search for lower electronic states. rev-vdW-DF2's also tested for a magnet, and the other methods have spin only where it found one. Free molecules and solids were relaxed in rev-vdW-DF2 too, in cells and meshes of their own, and each method has one cutoff for them and the slab. Atoms count as bonded within 1.22 times the sum of their covalent radii plus 0.1 Å, and hollows of different stacking aren't told apart. Wavenumbers are with the slab held still, so by the reduced mass the stretch of a bond to one of its atoms is too low, by up to about half where that atom is much the lighter.", "search": "The learned potential PET-MAD relaxed 112 starts, which were made by docking it at random sites. It then tried 64 changes to the lowest. Another learned potential relaxed 144 more starts. DFT relaxed 5 of the proposed structures.", "known_errors": ["Against 9 binding energies of H, O and small molecules on Ru, Rh and Ir, derived from measurements, the mean absolute error was 0.33 eV (29% of the mean size) in rev-vdW-DF2, 0.49 (43%) in r²SCAN+rVV10, 0.33 (29%) in optB88-vdW and 0.29 (25%) in RPBE. In rev-vdW-DF2, all of them were too strong. RPBE's error is mostly that of NH₃ and two alkanes, which it binds too weakly or not at all. In rev-vdW-DF2, 7 differences between them of over 0.2 eV (0.61 on average) were 25% off, and 100% had the right sign. So rev-vdW-DF2 missed our pass mark (0.2 eV and 25%, with differences under 50% off and 85% right in sign). Trends between faces are barely tested. No measured case had a halogen, a precursor or a large ligand, or was on Mo or a compound.", "A random 75 early fragments were searched again, about three times as hard and from another seed. In rev-vdW-DF2 that found a state over 0.1 eV lower (3% of a mean formation energy) in 6 of them, by at most 0.8 eV. The larger ones among them had had about 50 to 65 starts on PET-MAD, where later ones have 112."], "first_starts_that_became_something_else_on_PET-MAD": {"PF* + F*": 13, "2 F* + P*": 8}, "formation_energy_eV": {"reaction": "2 HF(g) + PH3(g) → PF2* + 2.5 H2(g)", "rev-vdW-DF2": -1.85, "r²SCAN+rVV10": -1.93, "optB88-vdW": -1.9, "RPBE": -1.06, "range": "0.87 eV, 52% of their mean size (0.08 eV without RPBE)", "signs": "agree"}, "in_rev-vdW-DF2": {"bonded": "P to 1 Mo and 1 Si", "bonds_to_the_slab_Å": {"P2–Si(s)": [2.25], "P2–Mo(s)": [2.37]}, "own_bonds_Å": {"F1–P2": 1.61, "P2–F3": 1.62}, "bader_charge_e": -0.71, "bader_charges_e": {"F1": -0.8, "P2": 0.89, "F3": -0.8}, "work_function_eV": {"clean": 4.45, "with_it": 4.82}, "d_band_centre_of_the_bonded_atoms_when_clean_eV": -0.11, "largest_move_of_a_slab_atom_Å": 0.32, "wavenumbers_cm-1": "68 113 124 190 209 321 389 727 758", "poses_and_their_eV_above_it_on_the_structures_mesh": [["P to 1 Mo and 1 Si", 0.0], ["P to 1 Mo and 1 Si", 0.1], ["P to 2 Mo and 2 Si", 0.23], ["P to 1 Mo", 0.29]], "structure_Å": "F1 0.00 0.00 2.97; P2 1.04 0.52 1.86; F3 2.24 0.75 2.91; Si(s) 1.59 -0.89 0.19; Mo(s) 0.68 1.90 -0.04"}, "doubts": ["Some of these results are doubtful; see the notes after them."], "notes_on_the_results": {"doubts": ["In DFT 1 of its 5 starts didn't stay whole, and the lowest of those became 2 F* + P*, so this minimum may be a high and short-lived one, whose energy is no guide to how strongly the face binds it."]}, "run_times": ["a search for a fragment's poses with the learned potential PET-MAD (87 atoms): 567 s on 16 vCPUs (AMD EPYC).", "relaxations with a learned potential, and not DFT (87 atoms): 28 s on one shared H100.", "rev-vdW-DF2 relaxation of a slab, 6 runs (84 to 87 atoms): 23 to 269 s each on 16 vCPUs (AMD EPYC, Intel Xeon).", "rev-vdW-DF2 single point on a slab, with a search for lower electronic states, 3 runs (84 to 87 atoms): 35 to 324 s each on 16 vCPUs (AMD EPYC, Intel Xeon).", "r²SCAN+rVV10 single point on a slab, with a search for lower electronic states, 2 runs (84 to 87 atoms): 238 to 251 s each on 16 vCPUs (Intel Xeon).", "optB88-vdW single point on a slab, with a search for lower electronic states, 2 runs (84 to 87 atoms): 43 to 63 s each on 16 vCPUs (Intel Xeon).", "RPBE single point on a slab, with a search for lower electronic states, 2 runs (84 to 87 atoms): 29 to 101 s each on 16 vCPUs (AMD EPYC, Intel Xeon).", "rev-vdW-DF2 force constants of an adsorbate by finite differences in the DFT code (87 atoms): 1,106 s on 16 vCPUs (Intel Xeon)."]}